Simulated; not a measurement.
{"formula": "NdNi2Si2", "space_group": "I4/mmm", "property": "surface energy and work function", "of": {"face": "(1 0 1)", "termination": "half a plane of Nd, with Ni at 0.93 Å beneath it as cut"}, "method": {"name": "r²SCAN on a slab", "program": "our DFT code", "known_error": "In our r²SCAN tests, work functions were 0.2 eV too low on average and up to 0.7 (37 faces of 16 crystals), and five elements' mean surface energies within 21% of measurement; compounds' are untested."}, "notes": ["The slab has no spin, so any moment that Ni would take up at the face is left out.", "The surface stress is rough: in our test on one face of a metal, it went from 0.8 to 1.9 N/m with the mesh and the thickness.", "The cut leaves half of one plane on each side, and a face that ends in a whole plane can have very different values.", "The cut breaks 19.1 Nd–Ni (3.13 Å), 19.1 Nd–Si (3.12 Å), 9.5 Ni–Ni (2.85 Å) and 9.5 Ni–Si (2.31 Å) bonds per nm², for the two new faces together.", "The slab is bare and stoichiometric. A learned potential (PET-OMat) chose its cut and starting positions, from which r²SCAN relaxed it. A reconstruction may have been missed, and no other thickness was tried.", "The remaining notes are on the crystal's structure and ground state.", "Nd is calculated as trivalent, with its 4f electrons held in the core, so their moment and levels are left out. Its PAW file is pslibrary's, regenerated with an added f projector that was set by agreement with VASP."], "values": {"surface_energy_J_per_m2": 1.82, "work_function_eV": 3.06, "tensile_surface_stress_averaged_over_directions_N_per_m": 1.1, "outer_atoms_move_out_from_slab_middle_A": {"Nd": -0.18}}, "structure": {"cell": {"a": 4.035, "c": 9.584}, "sites": [["Nd", "2a", 0, 0, 0], ["Ni", "4d", 0, 0.5, 0.25], ["Si", "4e", 0, 0, 0.368]], "relaxed_in": "r²SCAN", "starting_structure": "a measured one from the Crystallography Open Database", "slab": {"atoms": 40, "thickness_A": 14.9, "surface_cell": {"a": 4.04, "b": 10.4, "gamma": 90.0}}}, "ground_state": {"method": "r²SCAN", "program": "our DFT code", "energy_above_hull_meV_per_atom": 0, "magnetic_order_without_4f_moments": "none"}, "notes_on_the_results": {"notes": ["Another cut of this face gives 1.7 J/m²."]}, "run_times": {"this_property": ["The learned potential PET-OMat, first guess at the structure, which DFT may not use (5 atoms): 8 s on 4 vCPUs (AMD EPYC).", "The learned potential PET-OMat, screening and relaxations of candidate slabs, 3 runs (at most 112 atoms): from 37 s (1 face) to 2.6 min (12 faces) on 16 vCPUs (AMD EPYC), summing to 3.9 min.", "Our DFT code, r²SCAN relaxation in a fixed cell, 5 runs (cell with vacuum): from 17 s (15 atoms, 81 k-points, 5 steps) to 65 s (40 atoms, 36 k-points, 5 steps) on 16 vCPUs (AMD EPYC), summing to 3.1 min.", "Our DFT code, r²SCAN single point, 6 runs: from 20 s (10 atoms, 1,372 k-points) to 70 s (30 atoms, 98 k-points, cell with vacuum) on 16 vCPUs, summing to 4.3 min.", "Our DFT code, r²SCAN single point, 4 runs: from 14 s (5 atoms, 14×14×14 k-mesh) to 52 s (5 atoms, 2,548 k-points) on 4 vCPUs (AMD EPYC), summing to 2.5 min.", "Together these used 3.2 vCPU-hours.", "These runs were for 5 cuts of its faces together."]}}